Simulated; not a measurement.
{"formula": "K2NiCl2F2", "space_group": "C2/m", "property": "refractive index and optical absorption", "method": {"name": "r²SCAN+U by independent particles, moved to HSE06's gap, without excitons, local fields, phonons or spin–orbit coupling", "program": "dft", "known_error": "We have no test on magnets, and in our tests on 54 other crystals with direct gaps over 1.2 eV, it missed the refractive index measured below the gap by 3% on average."}, "notes": ["In a magnet one shift for all transitions is crude, and those within an ion's own shell, which colour many such crystals, are missing.", "The onsets share the error of HSE06's gap. In our tests on 44 magnetic insulators of 3d metals, HSE06 missed the measured gap, mostly an edge of absorption, by 0.7 eV on average, and was usually too wide.", "Coordinates of k are in the reciprocal axes of the conventional cell.", "The remaining notes are on the crystal's structure and ground state.", "In our tests on five chlorides and bromides, the gap in r²SCAN with a U was up to 1.5 eV too narrow. We have tested no fluoride, whose gap may be several eV too narrow.", "r²SCAN+U can choose the wrong magnetic order, or give one to a crystal that really has none."], "caution": "The crystal's structure or ground state is in some doubt; see the notes after the results.", "values": {"refractive_index_at_long_wavelengths": 1.6, "electronic_permittivity": 2.56, "refractive_index_at_589_nm": 1.62, "refractive_index_at_589_nm_by_polarisation": {"at 13° from a": 1.57, "at 17° from c": 1.63, "along b": 1.66}, "birefringence_at_long_wavelengths": 0.077, "birefringence_at_589_nm": 0.086, "abbe_number": 47, "onset_of_direct_absorption_at_1_per_μm_eV": 5.36, "onset_above_band_gap_eV": 0.44, "onset_of_direct_absorption_at_10_per_μm_eV": 5.54, "direct_absorption_at_589_nm_per_μm": 0, "efficiency_of_an_ideal_solar_cell_0.5_μm_thick_by_direct_absorption_percent": 0.0}, "structure": {"cell": {"a": 12.541, "b": 3.737, "c": 7.002, "beta": 120.38}, "sites": [["K", "4i", 0.1806, 0, 0.7155], ["Ni", "2a", 0, 0, 0], ["Cl", "4i", 0.455, 0, 0.7263], ["F", "4i", 0.17, 0, 0.075]], "relaxed_in": "r²SCAN+U (U = 2.4 eV on Ni)", "starting_structure": "a calculated one from the Alexandria database"}, "ground_state": {"method": "r²SCAN+U", "program": "dft", "energy_above_hull_meV_per_atom": 57, "magnetic_order": "ferromagnetic", "kind_of_order_is_decided_in_this_method": false}, "notes_on_the_results": {"notes": ["Every transition is moved up by 1.04 eV, which makes the least direct gap 5.31 eV, as in HSE06. The band gap in HSE06 is 4.92 eV, and without a phonon or the flip of a spin nothing is absorbed between the two.", "The transition across r²SCAN+U's least direct gap, at a point near k = (0.31, 0.22, −0.52), is forbidden or nearly so: its Kane energy 2|p|²/m is under 0.01 eV. No transition at that point up to 3.0 eV higher has a mean Kane energy of 1 eV.", "Some polarisation reaches 1 per μm at 5.34 eV, and at 6.10 eV all of them do, a spread of 0.76 eV. The first polarisation lies along b and the last at 15° from a, 90° apart.", "Up to 12 eV, the mean ε₂, smoothed by 0.1 eV, has 5 peaks, of which the lowest in energy and the most prominent are 0.98 at 5.8 eV, 1.1 at 6.3 eV, 1.3 at 8.2 eV and 3.3 at 11.4 eV.", "The remaining notes are on the crystal's structure and ground state.", "The magnetic order is undecided, since the lowest states are too close to rank with confidence.", "The gap depends on the order: in r²SCAN+U and on the same k-points, another state, with opposed spins and no net moment, has a gap that is 0.07 eV wider."]}, "run_times": {"this_property": ["HSE06 single point with band energies (7 atoms, 45 k-points, bands at 9 k-points, spin-polarised): 20 s on 16 vCPUs (Intel Xeon).", "r²SCAN+U single point with independent-particle optics (7 atoms, 300 k-points, 66 bands, k·p interpolation between the k-points, spin-polarised): 2.0 min on 4 vCPUs (Intel Xeon).", "r²SCAN+U single point with independent-particle optics (7 atoms, 300 k-points, 1 k-point for the optics, 20 empty bands, spin-polarised): 21 s on 16 vCPUs (Intel Xeon).", "Together these used 19 vCPU-minutes."]}}